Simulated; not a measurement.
{"formula": "Ce3N2Te2", "space_group": "C2/m", "property": "electric field gradients and quadrupole couplings", "method": {"name": "r²SCAN", "program": "dft", "known_error": "In our tests on 74 crystals, none a known magnet or with a U, 83 quadrupole couplings lay typically 10% from the measured ones, but small ones can be far off, and in four salts with nearly degenerate d orbitals Fe's Mössbauer splittings were mostly 1.6 to 3 times too large."}, "notes": ["The gradients are for atoms at rest. Vzz is the tensor's principal value of largest size. A coupling is the size of eQVzz/h, for the isotope's tabulated quadrupole moment Q (Stone, IAEA, INDC(NDS)-0833, 2021). A site's number counts its element's sites in the structure's order.", "Spin–orbit coupling is left out, which can move the gradients at and beside Ce and Te. In our tests it moved some heavy elements' by next to nothing, and Bi's in Bi₂Se₃ by over half.", "The gradients are those of the magnetic state, whose order, uneven filling of the orbitals or slight distortion can give a site a gradient or an asymmetry that the structure's symmetry forbids. Where it makes a site's atoms differ, the largest is given. An NQR line leaves out the hyperfine field of that order, which would split it.", "The remaining notes are on the crystal's structure and ground state.", "r²SCAN leaves the 4f electron of trivalent Ce at the Fermi level, which can make an insulator a metal. A partly filled 4f shell has several states in r²SCAN, and a calculation can end in one that is up to 0.1 eV per atom above the lowest.", "r²SCAN can give a metal moments that are too large, or that the real one lacks, and can choose the wrong order."], "caution": "Some of these results are doubtful; see the notes after them.", "values": {"sites": {"Ce1": {"Vzz_1e21_V_per_m2": null}, "Ce2": {"Vzz_1e21_V_per_m2": null}, "N": {"Vzz_1e21_V_per_m2": -0.76, "asymmetry": 0.24, "Vzz_axis": "at 26° to its shortest bond (to Ce)", "isotope": "14N", "quadrupole_coupling_size_MHz": 0.377, "highest_NQR_line_MHz": 0.305}, "Te": {"Vzz_1e21_V_per_m2": 4.81, "asymmetry": 0.25}}}, "structure": {"cell": {"a": 12.772, "b": 4.111, "c": 7.899, "beta": 123.09}, "sites": [["Ce", "2a", 0, 0, 0], ["Ce", "4i", 0.1948, 0, 0.7764], ["N", "4i", 0.1959, 0, 0.0711], ["Te", "4i", 0.4268, 0, 0.6513]], "relaxed_in": "r²SCAN", "starting_structure": "a calculated one from the Alexandria database"}, "ground_state": {"method": "r²SCAN", "program": "dft", "energy_above_hull_meV_per_atom": 20, "magnetic_order": "ferromagnetic", "kind_of_order_is_decided_in_this_method": false}, "notes_on_the_results": {"notes": ["In 10²¹ V/m², Vzz comes out as −28.8 (asymmetry 0.14) at Ce1 and +12.2 (asymmetry 0.26) at Ce2. That isn't given as a value, since the f shell may be partly filled, and this calculation can't be relied on for which of its orbitals are filled.", "By Löwdin's projections, N's p orbital along the axis of Vzz holds 1.34 electrons, and the two across it 1.35 each on average. These counts move charge from anions to cations, so they compare only between sites with like neighbours, and to about 0.03 electron. In our tests an imbalance of under 0.2 electron followed the gradient poorly.", "At Te, a coarser mesh of k-points may change the gradient by up to a quarter, or by 0.04 × 10²¹ V/m² where it is small.", "The remaining notes are on the crystal's structure and ground state.", "The crystal lies 20 meV per atom above another structure of this formula, one built by analogy with a form of Gd₃ONTe₂, in space group Pnma.", "The magnetic order is undecided, since the lowest states are too close to rank with confidence."]}, "run_times": {"this_property": ["r²SCAN single point with electric field gradients, with its SCF unconverged (7 atoms, 2,400 k-points, spin-polarised): 5.2 min on 16 vCPUs (AMD EPYC).", "r²SCAN single point with electric field gradients (7 atoms, 2,400 k-points, spin-polarised): 10 min on 32 vCPUs (AMD EPYC).", "r²SCAN single point with electric field gradients (7 atoms, 1,152 k-points, spin-polarised): 5.0 min on 16 vCPUs (AMD EPYC).", "r²SCAN single point (7 atoms, 576 k-points, spin-polarised): 5.4 min on 16 vCPUs (AMD EPYC).", "Together these used 9.6 vCPU-hours."]}}